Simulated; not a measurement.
{"step": "Hf(N(CH3)2)* + H* → Hf* + HN(CH3)2*", "face": "HfN(100)", "about": "Part of a network of reactions for the thermal atomic layer deposition of HfN on itself. The slab was cut from the crystal at rev-vdW-DF2's lattice (a = 4.529 Å), and is 6.9 Å thick, with its lowest 50% of atoms held and Hf and N outermost. In rev-vdW-DF2 it had the lowest surface energy of 6 endings with the film's own formula, of 6 low-index faces that aren't polar, each in its smallest cell. In rev-vdW-DF2's tests of this slab with Cl, CO and an adatom, a finer k-mesh than the energies' moved an energy of adsorption by up to 0.02 eV (1.1%), a wider cell (where the site was the same) by 0.01 eV (0.6%), and more held layers by 0.07 eV (3.0%), where the percentages are of those energies' mean size. Its low work function can bring the program's warning of density in the vacuum, but 7.5 Å more vacuum moved the energies of NH₃, NH₂ and Br by at most 0.001 eV (0.1% of their binding). Vibrations are taken on a rigid slab, so by the reduced mass the stretch of a bond to one of its N, other than H's, can be a quarter or more too low.", "method": "Plane-wave PAW DFT in our DFT code. rev-vdW-DF2 made the structures and vibrations, from starts that learned potentials proposed, and r²SCAN+rVV10, optB88-vdW and RPBE are single points on those structures. optB88-vdW is close kin to rev-vdW-DF2, so their agreement shows little, and RPBE has no dispersion, so it binds large fragments too weakly. A star marks what is adsorbed. Each fragment is alone in its cell on a clean face, where a film that grows is crowded and rough. Energies are electronic, with no zero-point energy unless they say so. The slab is Hf40N40, with its lowest 40 atoms held, in a cell of 1.03 nm² by 27.5 Å, with a dipole correction. Its k-mesh is 2×2 shifted for structures and 3×3 for energies, which are extrapolated from a Gaussian smearing of 0.2 eV. Each energy had a search for lower electronic states. rev-vdW-DF2's also tested for a magnet, and the other methods have spin only where it found one. Wavenumbers are with the slab held still, so by the reduced mass the stretch of a bond to one of its atoms is too low, by up to about half where that atom is much the lighter. Reactants and products are each at their lowest found, and apart, from runs that aren't among those timed here. Atoms count as bonded within 1.22 times the sum of their covalent radii plus 0.1 Å, and hollows of different stacking aren't told apart.", "search": "The learned potential PET-MAD began 36 scans and 80 guesses with the bonds half made, and refined the lowest. Another learned potential climbed from 32 copies of the lowest tops. DFT tried 2 of the lowest paths, and a lower one may exist. Moves between sites and conformers are taken to be faster than the step. One calculator jumped between all these structures, which is the likely cause of any warning on its trajectory's energy.", "known_errors": ["Against 15 barriers of small molecules on Ru, Rh, Ir and NiAl, derived from measurements (three are those of functionals that match molecular beams, one of them RPBE), the mean absolute error was 0.41 eV (46% of the mean size) in rev-vdW-DF2, 0.50 (55%) in r²SCAN+rVV10, 0.35 (39%) in optB88-vdW and 0.16 (18%) in RPBE. On average rev-vdW-DF2 put the 7 from the gas 0.56 eV (77%) too low, the 5 splittings on the surface 0.29 eV (31%) too low and the 3 recombinations 0.28 eV (22%) too high. In rev-vdW-DF2, 29 differences between them of over 0.2 eV (0.87 on average) were 58% off, and 86% had the right sign. So rev-vdW-DF2 missed our pass mark (0.2 eV and 25%, with differences under 50% off and 85% right in sign). RPBE met it. Trends between faces are barely tested. No measured case had a halogen, a precursor or a large ligand, or was on Mo or a silicide.", "In all 26 whole reactions that were checked against tabulated enthalpies (of metal halides, carbonyls and RuO₄), all four methods put the way from the gaseous precursor to the film too far uphill, by a mean 1.6 to 1.9 eV a molecule (47% to 57% of the mean size). Their spread doesn't show this error, and how it's shared among the steps is unknown.", "A random 162 steps were searched again on PET-MAD alone, about three times as hard and from another seed. In rev-vdW-DF2 its top was over 0.1 eV lower (about 14% of a typical barrier) in 24, and that much higher in 11. Only 10 of the lower ones were converged saddles that lead to the products, and those were at most 0.5 eV lower.", "As a test of the program alone, VASP made r²SCAN+rVV10 single points on the same structures for 1099 steps of smaller fragments without spin. Its barriers differed from our DFT code's by a mean 0.004 eV (0.6% of their mean size), and by at most 0.03."], "outcome": "The top is a saddle that was converged on DFT's forces, with a negative curvature along its mode. DFT relaxations from its two sides gave the structures before and after it. Those could stop at 0.05 eV/Å, so either may be a shelf and no true minimum. It's the highest point of a path of several stages, not all of which DFT followed.", "top_above_the_reactants_eV": {"rev-vdW-DF2": 1.86, "r²SCAN+rVV10": 2.16, "optB88-vdW": 1.99, "RPBE": 1.82, "range": "0.34 eV, 17% of their mean size (0.30 eV without RPBE)"}, "reaction_energy_eV": {"rev-vdW-DF2": 1.36, "r²SCAN+rVV10": 1.6, "optB88-vdW": 1.45, "RPBE": 1.31, "range": "0.29 eV, 20% of their mean size (0.24 eV without RPBE)", "signs": "agree"}, "rates": {"about": "By transition-state theory, at kT/h over the highest in free energy of the top and the two sides, with no tunnelling, diffusion or count of equivalent paths. Where two fragments meet, a constant is per site, and is to be multiplied by both coverages. The adsorbate's atoms vibrate harmonically on a rigid slab, with imaginary modes and those under 50 cm⁻¹ raised to that, which understates the entropy of what is loosely bound.", "°C": [200, 300, 400], "forward": {"rev-vdW-DF2_zero_point_change_to_the_top_eV": 0.17, "rev-vdW-DF2_prefactor_over_the_top_at_300_°C_per_s": "1.9e+13", "log10_rate_constant_per_s": {"rev-vdW-DF2": [-8.3, -4.6, -1.9], "r²SCAN+rVV10": [-11.5, -7.2, -4.2], "optB88-vdW": [-9.8, -5.8, -2.9], "RPBE": [-7.9, -4.2, -1.6], "range": [3.6, 3.0, 2.6], "range_without_RPBE": [3.2, 2.6, 2.3]}}, "backward": {"rev-vdW-DF2_zero_point_change_to_the_top_eV": -0.04, "rev-vdW-DF2_prefactor_over_the_top_at_300_°C_per_s": "6.1e+12", "log10_rate_constant_per_s": {"rev-vdW-DF2": [7.9, 8.7, 9.4], "r²SCAN+rVV10": [7.3, 8.3, 9.0], "optB88-vdW": [7.4, 8.4, 9.1], "RPBE": [7.8, 8.7, 9.3], "range": [0.6, 0.4, 0.4], "range_without_RPBE": [0.6, 0.4, 0.4]}}}, "in_rev-vdW-DF2": {"apart": {"Hf(N(CH3)2)*": "Hf to 4 Hf and 1 N; N to 1 Hf", "H*": "H to 1 Hf", "Hf*": "Hf to 4 Hf and 1 N", "HN(CH3)2*": "N to 1 Hf"}, "along_the_path": {"before": {"eV_against_the_top_on_the_structures_mesh": -0.52, "parting_Hf1–N6_Å": 2.37, "forming_N6–H11_Å": 1.04, "bonded": "Hf to 4 Hf and 1 N"}, "top": {"eV_against_the_top_on_the_structures_mesh": 0.0, "parting_Hf1–N6_Å": 2.72, "forming_N6–H11_Å": 1.04, "bonded": "Hf to 4 Hf and 1 N; N to 1 Hf"}, "after": {"eV_against_the_top_on_the_structures_mesh": -0.13, "parting_Hf1–N6_Å": 3.41, "forming_N6–H11_Å": 1.03, "bonded": "Hf to 4 Hf and 1 N; N to 1 Hf"}}, "at_the_top": {"bonds_to_the_slab_Å": {"Hf1–N(s)": [2.06], "Hf1–Hf(s)": [3.06, 3.06, 3.06, 3.07], "N6–Hf(s)": [2.69]}, "own_bonds_Å": {"Hf1–N6": 2.72, "C2–N6": 1.48, "N6–C7": 1.48}, "bader_charge_e": 0.26, "bader_charges_e": {"Hf1": 0.39, "C2": 0.28, "N6": -1.08, "C7": 0.28}, "work_function_eV": {"clean": 2.87, "with_it": 2.41}, "d_band_centre_of_the_bonded_atoms_when_clean_eV": 1.44, "moment_of_the_cell_μB": 1.16, "largest_move_of_a_slab_atom_Å": 0.11, "wavenumbers_cm-1": "76i 63 69 72 82 100 138 151 159 185 262 398 856 992 1005 1042 1100 1172 1232 1377 1397 1406 1407 1423 1436 1442 2886 2889 2938 2941 3001 3005 3086", "structure_Å": "Hf1 0.00 0.00 1.97; C2 2.93 -0.10 3.40; H3 2.12 0.40 3.97; H4 3.39 0.65 2.74; H5 3.67 -0.48 4.13; N6 2.37 -1.19 2.58; C7 1.83 -2.30 3.39; H8 1.52 -3.12 2.73; H9 2.57 -2.66 4.13; H10 0.94 -1.96 3.95; H11 3.16 -1.58 2.03; Hf(s) 2.02 -1.01 -0.08; Hf(s) -1.05 -2.05 -0.05; Hf(s) 1.02 2.07 -0.05; Hf(s) -2.06 1.04 -0.03; N(s) -0.02 0.01 -0.09"}}, "run_times": ["a search for a fragment's poses with the learned potential PET-MAD (90 atoms): 448 s on 16 vCPUs (Intel Xeon).", "a search for a step's saddles with the learned potential PET-MAD (91 atoms): 4,082 s on 16 vCPUs (Intel Xeon).", "rev-vdW-DF2 search for a saddle and its ends in our DFT code, with the learned potential PET-MAD choosing the steps (91 atoms): 18,169 s on 16 vCPUs (Intel Xeon).", "rev-vdW-DF2 relaxation of a slab in our DFT code (80 atoms): 41 s on 16 vCPUs (AMD EPYC).", "rev-vdW-DF2 single point on a slab in our DFT code, with a search for lower electronic states, 3 runs (80 to 91 atoms): 36 to 1,021 s each on 16 vCPUs (AMD EPYC, Intel Xeon).", "r²SCAN+rVV10 single point on a slab in our DFT code, with a search for lower electronic states, 2 runs (80 to 91 atoms): 328 to 992 s each on 16 vCPUs (AMD EPYC, Intel Xeon).", "optB88-vdW single point on a slab in our DFT code, with a search for lower electronic states, 2 runs (80 to 91 atoms): 99 to 502 s each on 16 vCPUs (AMD EPYC, Intel Xeon).", "RPBE single point on a slab in our DFT code, with a search for lower electronic states, 2 runs (80 to 91 atoms): 116 to 944 s each on 16 vCPUs (Intel Xeon).", "searches for saddles and their ends with a learned potential, and not DFT (91 atoms): 22 s on one shared H100.", "rev-vdW-DF2 force constants of an adsorbate by finite differences in our DFT code, 2 runs (91 atoms): 3,725 to 4,785 s each on 16 vCPUs (Intel Xeon)."]}